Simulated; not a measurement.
{"title": "Ligand swap with a co-reactant, on α-cristobalite SiO₂(101) with 4.9 single silanols per nm²: first MoCl₅ binds at O–H and loses Cl as HCl; and in this step BH₃ monomer swaps H for the grafted group's Cl", "sort": "ligand swap with a co-reactant", "process": "Steps of this sort occur in a co-reactant's half-cycle of atomic layer deposition. These molecules and this surface are one of many combinations that were calculated for comparison, and need not be a working process.", "equation": "O–MoCl₄* + BH₃ → O–MoHCl₃* + BH₂Cl", "notation": "A star marks what is bound to the surface. The atoms before a grafted atom count the surface's hydrogens that its ligands have taken, and it may be bonded to more. BH₃ arrives as a monomer. Such compounds can form dimers or chains, and the energies leave out what it takes to part those.", "surface": "α-cristobalite SiO₂(101) with 4.9 single silanols per nm², carrying the product of O–H* + MoCl₅ → O–MoCl₄* + HCl. Its Mo atom is bonded to one O of the face's own", "molecules": ["MoCl₅, molybdenum pentachloride", "BH₃, borane"], "series": [{"series": "on α-cristobalite SiO₂(101) with 4.9 single silanols per nm²: first MCl₅ binds at O–H and loses Cl as HCl; and in this step BH₃ monomer swaps H for the grafted group's Cl", "what_changes": "the central atom M", "here": "Mo"}, {"series": "on α-cristobalite SiO₂(101) with 4.9 single silanols per nm²: first a precursor of Mo binds at O–H and loses Cl as HCl; and in this step BH₃ monomer swaps H for the grafted group's Cl", "what_changes": "the rest of the precursor", "here": "MoCl₅"}, {"series": "on α-cristobalite SiO₂(101) with 4.9 single silanols per nm²: first MoCl₅ binds at O–H and loses Cl as HCl; and in this step a molecule swaps H for the grafted group's Cl", "what_changes": "the molecule", "here": "BH₃ monomer"}], "method": {"slab": "The slab was cut from the bulk crystal, with two sheets of tetrahedra. Its lowest layers are held at the bulk's places, and their cut bonds are capped with H. Its top was annealed with the learned potential PET-MAD-S 1.6, and r²SCAN+rVV10 then chose among several forms. The cell has r²SCAN+rVV10's own lattice constants. For this record DFT relaxed all but the 40 held atoms of the slab's 116 (MoSi₃₂H₁₅O₆₄Cl₄), in a periodic cell of 12.86 by 12.86 Å at 99° (1.63 nm²) that is 25 Å high.", "dft": "Plane-wave PAW DFT in our DFT code, with a cutoff of 540 eV (around which the plane waves fade out), the Γ point alone, Gaussian smearing of 0.01 eV and a dipole correction. Each gas is one molecule in a box, at the same cutoff. Structures were converged on r²SCAN+rVV10's own forces, to 0.03 eV/Å unless a doubt says otherwise, by our optimiser, in which a learned potential only chooses the next point. Each energy is then a single point with a search for lower electronic states, magnetic ones included. The values in HSE06-D3(BJ), rev-vdW-DF2 and RPBE are such single points on r²SCAN+rVV10's structures, and not those methods' own minima or saddles. RPBE has no dispersion term, so can put a state that dispersion binds, as it does a large adsorbed molecule, far too high.", "search": "Paths were searched with the potential PET-MAD (PET-MAD-S 1.6, learned from r²SCAN without spin), with D3(BJ) added. From 4 choices of reacting atoms it relaxed 222 poses with the bonds half made, tried to climb from 32 of them to saddles, and drove the bonds from 20 other starts, and found 10 paths, repeats included. A second learned potential made 144 further searches for saddles and relaxed 200 poses of the adsorbed gas. 6 of the lowest paths were then tried in DFT. The record gives one that runs downhill from the gas if there is one, and otherwise the lowest, preferring those without side reactions. Each saddle has a negative curvature in DFT, and was followed down on both sides. A lower path, or another reaction altogether, may exist. Any barrier between the gas and the path's start wasn't searched for in DFT.", "clusters": "A value “on a cluster” is the slab's in HSE06-D3(BJ), plus the named method's less HSE06-D3(BJ)'s on H8BCl4MoO2Si, which is cut from each structure around the reacting atoms, with H on its 4 cut bonds. A gas is its own cluster. Those runs are our DFT code's, all-electron and scalar-relativistic, with the functionals in x2c-TZVPPall with added diffuse functions, and with no counterpoise correction. CCSD(T) is on restricted Hartree–Fock orbitals, with a frozen core and frozen natural orbitals, in x2c-TZVPPall, and MP2 adds the step to x2c-QZVPPall with diffuse functions, without extrapolating. Whatever the cluster leaves out, such as most of a molecule's binding by dispersion, stays the hybrid's. As a test of the cut, the change from r²SCAN+rVV10 to HSE06-D3(BJ) in the barrier differs by 0.00 eV between cluster and slab, or 0% of that value.", "zero_point_terms": "They are harmonic, from the vibrations of 10 atoms at and around the reacting bonds, with all the others held. Each is for r²SCAN+rVV10's own states, and needn't suit a method whose value is between others. "}, "known_errors": ["This sort of step hasn't been checked against measurements. Where 17 of our saddles' energies from the gas were set against experiments, mostly for small molecules on silicon and metals, r²SCAN+rVV10 was off by 0.38 eV on average (70% of their mean size), and too low in 16. On the same structures the error was 0.30 eV (55%) in rev-vdW-DF2, 0.28 eV (51%) in RPBE.", "In 97 random steps of this kind, searched with one potential, a second search with twice the tries found a path more than 0.1 eV lower, or one with no barrier, in 16, where barriers averaged 0.9 eV. Three slower ones hadn't ended, and neither search can find a mechanism that wasn't among its routes.", "On our structures, mostly of non-metals, VASP's single points repeated 133 of r²SCAN+rVV10's barriers to 0.008 eV on average (1% of their mean size), and 159 reaction energies to 0.012 eV (1%). A finer k-mesh moved such values by under 0.01 eV on average (under 1%), and by 0.17 eV at most.", "Energies are electronic ones, extrapolated to no smearing, with no zero-point, thermal or entropy terms and no spin–orbit coupling. They hold for this slab and coverage, and the slab's size wasn't varied for this case."], "reacting_bonds": {"site_and_mechanism": "through a ring of four atoms", "bonds_to_form": ["Mo112–H118", "B117–Cl114"], "bonds_to_break": ["H118–B117"], "bonds_free_to_break_or_stay": ["Mo112–Cl114"]}, "outcome": "One saddle was found on the path. The path's largest rise is from the path's start to the products apart.", "values": [{"quantity": "barrier", "definition": "The energy of the saddle less that of the path's start.", "eV": {"r²SCAN+rVV10": 0.69, "CCSD(T) on a cluster": 0.52, "HSE06-D3(BJ)": 0.63, "rev-vdW-DF2": 0.71, "RPBE": 0.74, "ωB97M-V on a cluster": 0.45}, "agreement": "The slab's 3 methods with dispersion span 0.08 eV, or 12% of r²SCAN+rVV10's value.", "zero_point_term_to_add_eV": {"r²SCAN+rVV10": -0.06}}, {"quantity": "saddle's energy from the gas", "definition": "The energy of the saddle less that of the reactants apart. It's negative where the saddle lies below the gas's level.", "eV": {"r²SCAN+rVV10": -0.34, "CCSD(T) on a cluster": -0.41, "HSE06-D3(BJ)": -0.4, "rev-vdW-DF2": -0.23, "RPBE": 0.26, "ωB97M-V on a cluster": -0.45}, "agreement": "The slab's 3 methods with dispersion agree on the sign, and span 0.17 eV, or 50% of r²SCAN+rVV10's value. RPBE, without dispersion, has the opposite sign to r²SCAN+rVV10.", "zero_point_term_to_add_eV": {"r²SCAN+rVV10": 0.08}}, {"quantity": "reverse barrier", "definition": "The energy of the saddle less that of the path's end.", "eV": {"r²SCAN+rVV10": 0.47, "CCSD(T) on a cluster": 0.48, "HSE06-D3(BJ)": 0.51, "rev-vdW-DF2": 0.43, "RPBE": 0.33, "ωB97M-V on a cluster": 0.52}, "agreement": "The slab's 3 methods with dispersion span 0.08 eV, or 17% of r²SCAN+rVV10's value.", "zero_point_term_to_add_eV": {"r²SCAN+rVV10": -0.07}}, {"quantity": "largest rise", "definition": "Each method's own largest rise from one state to a later one, between the reactants and the products, among the states that it calculated. In r²SCAN+rVV10 it's from the path's start to the products apart.", "eV": {"r²SCAN+rVV10": 1.01, "CCSD(T) on a cluster": 0.74, "HSE06-D3(BJ)": 0.88, "rev-vdW-DF2": 0.94, "RPBE": 0.74, "ωB97M-V on a cluster": 0.72}, "agreement": "The slab's 3 methods with dispersion span 0.13 eV, or 13% of r²SCAN+rVV10's value.", "zero_point_term_to_add_eV": {"r²SCAN+rVV10": -0.11}}, {"quantity": "adsorption energy", "definition": "The energy of the path's start less that of the reactants apart. It's negative where the gas binds. In that state Cl114–B117 formed already, though none of the step's bonds has parted. Only places near the reacting sites were searched.", "eV": {"r²SCAN+rVV10": -1.03, "CCSD(T) on a cluster": -0.93, "HSE06-D3(BJ)": -1.03, "rev-vdW-DF2": -0.94, "RPBE": -0.48, "ωB97M-V on a cluster": -0.9}, "agreement": "The slab's 3 methods with dispersion agree on the sign, and span 0.09 eV, or 9% of r²SCAN+rVV10's value. RPBE, without dispersion, has the same sign as r²SCAN+rVV10.", "zero_point_term_to_add_eV": {"r²SCAN+rVV10": 0.15}}, {"quantity": "reaction energy", "definition": "The energy of the products apart less that of the reactants apart. It's negative where the step releases energy. The surface after was relaxed from this path's end, and may not be in its lowest form.", "eV": {"r²SCAN+rVV10": -0.02, "CCSD(T) on a cluster": -0.19, "HSE06-D3(BJ)": -0.16, "rev-vdW-DF2": 0.0, "RPBE": -0.26, "ωB97M-V on a cluster": -0.25}, "agreement": "The slab's 3 methods with dispersion span 0.16 eV.", "zero_point_term_to_add_eV": {"r²SCAN+rVV10": 0.03}}, {"quantity": "reaction energy before anything leaves", "definition": "The energy of the path's end less that of the reactants apart.", "eV": {"r²SCAN+rVV10": -0.8, "CCSD(T) on a cluster": -0.89, "HSE06-D3(BJ)": -0.91, "rev-vdW-DF2": -0.66, "RPBE": -0.07, "ωB97M-V on a cluster": -0.97}, "agreement": "The slab's 3 methods with dispersion agree on the sign, and span 0.25 eV, or 31% of r²SCAN+rVV10's value. RPBE, without dispersion, has the same sign as r²SCAN+rVV10.", "zero_point_term_to_add_eV": {"r²SCAN+rVV10": 0.15}}, {"quantity": "desorption energy of what leaves", "definition": "The energy of the products apart less that of the path's end. It includes the surface's relaxation afterwards, and no barrier to it was searched for.", "eV": {"r²SCAN+rVV10": 0.78, "CCSD(T) on a cluster": 0.7, "HSE06-D3(BJ)": 0.76, "rev-vdW-DF2": 0.66, "RPBE": -0.19, "ωB97M-V on a cluster": 0.72}, "agreement": "The slab's 3 methods with dispersion agree on the sign, and span 0.12 eV, or 15% of r²SCAN+rVV10's value. RPBE, without dispersion, has the opposite sign to r²SCAN+rVV10.", "zero_point_term_to_add_eV": {"r²SCAN+rVV10": -0.12}}], "rate_constants": {"about": "log₁₀ of rates in s⁻¹ over one saddle at one site, by harmonic transition-state theory. Each takes its method's energies, and r²SCAN+rVV10's quantum vibrations of the atoms that the zero-point terms cover, with those under 50 cm⁻¹ raised to that. The spread is that of the methods with dispersion. It isn't the whole error, since tunnelling, other paths, anharmonic motion and the other atoms' entropy are left out. None is given where a barrier is too low for the theory, or from a molecule that the method binds by under 3kT. They haven't been checked against measurements, and aren't rates of growth or etching.", "tables": [{"of": "From the gas over the saddle. It's for a free site and an ideal gas at 1 Torr, and holds while adsorbed molecules mostly desorb again. None is given where they would mostly fill the site. The products lie above this saddle, so the whole step can be far slower.", "rates": [{"celsius": 200, "log10_per_second": {"r²SCAN+rVV10": null, "CCSD(T) on a cluster": null, "HSE06-D3(BJ)": null, "rev-vdW-DF2": 4.3, "RPBE": -1.0, "ωB97M-V on a cluster": null}}, {"celsius": 300, "log10_per_second": {"r²SCAN+rVV10": 4.9, "CCSD(T) on a cluster": null, "HSE06-D3(BJ)": null, "rev-vdW-DF2": 4.0, "RPBE": -0.3, "ωB97M-V on a cluster": null}}, {"celsius": 400, "log10_per_second": {"r²SCAN+rVV10": 4.6, "CCSD(T) on a cluster": null, "HSE06-D3(BJ)": null, "rev-vdW-DF2": 3.8, "RPBE": 0.1, "ωB97M-V on a cluster": null}}]}, {"of": "From the path's start over the saddle. The molecule can desorb instead, so this doesn't rank gases by how readily they react. The products lie above this saddle, so the whole step can be far slower.", "rates": [{"celsius": 100, "log10_per_second": {"r²SCAN+rVV10": 4.8, "CCSD(T) on a cluster": 7.2, "HSE06-D3(BJ)": 5.7, "rev-vdW-DF2": 4.6, "RPBE": 4.1, "ωB97M-V on a cluster": 8.1}, "spread_in_decades": 3.5}, {"celsius": 200, "log10_per_second": {"r²SCAN+rVV10": 6.7, "CCSD(T) on a cluster": 8.6, "HSE06-D3(BJ)": 7.4, "rev-vdW-DF2": 6.5, "RPBE": 6.2, "ωB97M-V on a cluster": 9.3}, "spread_in_decades": 2.8}, {"celsius": 300, "log10_per_second": {"r²SCAN+rVV10": 8.0, "CCSD(T) on a cluster": 9.5, "HSE06-D3(BJ)": 8.5, "rev-vdW-DF2": 7.8, "RPBE": 7.5, "ωB97M-V on a cluster": 10.1}, "spread_in_decades": 2.3}, {"celsius": 400, "log10_per_second": {"r²SCAN+rVV10": 8.9, "CCSD(T) on a cluster": 10.2, "HSE06-D3(BJ)": 9.3, "rev-vdW-DF2": 8.7, "RPBE": 8.5, "ωB97M-V on a cluster": 10.7}, "spread_in_decades": 2.0}]}, {"of": "Backwards from the path's end over the saddle. The molecule can desorb instead, so this doesn't rank gases by how readily they react. ", "rates": [{"celsius": 100, "log10_per_second": {"r²SCAN+rVV10": 7.9, "CCSD(T) on a cluster": 7.8, "HSE06-D3(BJ)": 7.4, "rev-vdW-DF2": 8.4, "RPBE": null, "ωB97M-V on a cluster": 7.2}, "spread_in_decades": 1.2}, {"celsius": 200, "log10_per_second": {"r²SCAN+rVV10": 9.2, "CCSD(T) on a cluster": 9.1, "HSE06-D3(BJ)": 8.7, "rev-vdW-DF2": 9.5, "RPBE": null, "ωB97M-V on a cluster": 8.6}, "spread_in_decades": 0.9}, {"celsius": 300, "log10_per_second": {"r²SCAN+rVV10": 10.0, "CCSD(T) on a cluster": 9.9, "HSE06-D3(BJ)": 9.6, "rev-vdW-DF2": 10.3, "RPBE": null, "ωB97M-V on a cluster": 9.6}, "spread_in_decades": 0.7}, {"celsius": 400, "log10_per_second": {"r²SCAN+rVV10": 10.6, "CCSD(T) on a cluster": 10.5, "HSE06-D3(BJ)": 10.3, "rev-vdW-DF2": 10.8, "RPBE": null, "ωB97M-V on a cluster": 10.2}, "spread_in_decades": 0.6}]}]}, "notes": ["A separate search over sites and conformers found no product of this equation alone that lies more than 0.05 eV below this path's.", "HSE06-D3(BJ)'s values, and those on a cluster that build on them, are less sure, since the program warned of the path's start (dispersion reference change)."], "states": {"about": "All of these are r²SCAN+rVV10's, unless a key names another method. An atom's number is its place in the cell, and a bonded neighbour is any atom within about 1.3 times the sum of the covalent radii, which at a saddle can be a mere contact. Energies count from the surface before the step, with any arriving gas far away. An imaginary wavenumber is from DFT's curvature along a direction that the optimiser's model gave, so its size is a lower limit. Stiff vibrations are the harmonic ones above 1300 cm⁻¹, of the atoms around the reacting bonds alone. Atoms' moments are Hirshfeld's. A slab's gap and edges are those of the whole thin slab at its k-points, surface states and underside included, so they aren't the material's own. Where a molecule has no bound empty level, its LUMO is a state of its box. The dipole is the whole cell's, and is positive where its positive end is on top.", "in_order": [{"state": "the surface before the step", "is": "a minimum", "lengths_Å": {"Mo112–Cl114": 2.29}, "bonded_neighbours_Å": {"Mo112": "O98 1.79, Cl115 2.25, Cl116 2.25, Cl114 2.29, Cl113 2.39", "Cl114": "Mo112 2.29"}, "bader_charges_e": {"Mo112": 2.23, "Cl114": -0.43}, "moments_muB": {"cell": 1.0, "Mo112": 0.78}, "gap_eV": {"r²SCAN+rVV10": 0.9, "HSE06-D3(BJ)": 2.12}, "band_edges_from_the_vacuum_eV": {"r²SCAN+rVV10": {"highest_filled": -6.77, "lowest_empty": -5.87}, "HSE06-D3(BJ)": {"highest_filled": -7.68, "lowest_empty": -5.55}}, "dipole_e_Å": -0.21}, {"state": "the arriving gas", "is": "a molecule of BH₃", "lengths_Å": {"H118–B117": 1.19}, "stiff_vibrations_per_cm": [2565, 2691, 2692], "bonded_neighbours_Å": {"B117": "H119 1.19, H120 1.19, H118 1.19", "H118": "B117 1.19"}, "bader_charges_e": {"B117": 1.93, "H118": -0.65}, "homo_lumo_gap_eV": {"r²SCAN+rVV10": 6.27, "HSE06-D3(BJ)": 7.17}}, {"state": "the path's start", "is": "a minimum", "energy_eV": -1.03, "lengths_Å": {"Mo112–H118": 1.86, "B117–Cl114": 1.88, "H118–B117": 1.31, "Mo112–Cl114": 2.51}, "stiff_vibrations_per_cm": [1377, 1971, 2582, 2692], "bonded_neighbours_Å": {"Mo112": "O98 1.80, H118 1.86, Cl116 2.28, Cl115 2.28, Cl113 2.33, Cl114 2.51", "Cl114": "B117 1.88, Mo112 2.51", "B117": "H119 1.19, H120 1.19, H118 1.31, Cl114 1.88", "H118": "B117 1.31, Mo112 1.86"}, "bader_charges_e": {"Mo112": 2.19, "Cl114": -0.59, "B117": 1.88, "H118": -0.49, "sum over the atoms from the gas": 0.2}, "moments_muB": {"cell": 1.0, "Mo112": 0.79}, "gap_eV": {"r²SCAN+rVV10": 1.19, "HSE06-D3(BJ)": 2.4}, "dipole_e_Å": -0.21}, {"state": "the saddle", "is": "a saddle", "energy_eV": -0.34, "lengths_Å": {"Mo112–H118": 1.69, "B117–Cl114": 1.78, "H118–B117": 2.19, "Mo112–Cl114": 2.92}, "angles_deg": {"B117–H118–Mo112": 118, "Cl114–Mo112–H118": 60, "H118–B117–Cl114": 79, "Mo112–Cl114–B117": 87}, "imaginary_wavenumber_per_cm": 170, "stiff_vibrations_per_cm": [1841, 2644, 2780], "bonded_neighbours_Å": {"Mo112": "H118 1.69, O98 1.82, Cl115 2.28, Cl116 2.29, Cl113 2.31, Cl114 2.92", "Cl114": "B117 1.78, Mo112 2.92", "B117": "H119 1.18, H120 1.18, Cl114 1.78", "H118": "Mo112 1.69"}, "bader_charges_e": {"Mo112": 2.09, "Cl114": -0.68, "B117": 1.98, "H118": -0.23}, "moments_muB": {"cell": 1.0, "Mo112": 0.81}, "gap_eV": {"r²SCAN+rVV10": 1.64, "HSE06-D3(BJ)": 2.88}, "dipole_e_Å": -0.11}, {"state": "the path's end", "is": "a minimum", "energy_eV": -0.8, "lengths_Å": {"Mo112–H118": 1.66, "B117–Cl114": 1.94, "H118–B117": 3.28, "Mo112–Cl114": 2.88}, "stiff_vibrations_per_cm": [2003, 2589, 2686], "bonded_neighbours_Å": {"Mo112": "H118 1.66, O98 1.84, Cl115 2.28, Cl116 2.29, Cl113 2.32, Cl114 2.88", "Cl114": "B117 1.94, Mo112 2.88", "B117": "H119 1.19, H120 1.19, O107 1.61, Cl114 1.94", "H118": "Mo112 1.66"}, "bader_charges_e": {"Mo112": 2.07, "Cl114": -0.65, "B117": 2.0, "H118": -0.17}, "moments_muB": {"cell": 1.0, "Mo112": 0.82}, "gap_eV": {"r²SCAN+rVV10": 1.49, "HSE06-D3(BJ)": 2.74}, "dipole_e_Å": -0.51, "other_bonds_since_the_reactants": "O107–B117 formed"}, {"state": "the surface after the step", "is": "a minimum", "lengths_Å": {"Mo112–H118": 1.66}, "stiff_vibrations_per_cm": [2005], "bonded_neighbours_Å": {"Mo112": "H118 1.66, O98 1.79, Cl115 2.28, Cl116 2.28, Cl113 2.32", "H118": "Mo112 1.66"}, "bader_charges_e": {"Mo112": 2.07, "H118": -0.18}, "moments_muB": {"cell": 1.0, "Mo112": 0.8}, "gap_eV": {"r²SCAN+rVV10": 1.52, "HSE06-D3(BJ)": 2.77}, "band_edges_from_the_vacuum_eV": {"r²SCAN+rVV10": {"highest_filled": -6.47, "lowest_empty": -4.95}, "HSE06-D3(BJ)": {"highest_filled": -7.34, "lowest_empty": -4.57}}, "dipole_e_Å": -0.22}, {"state": "the leaving gas", "is": "a molecule of BH₂Cl", "lengths_Å": {"B117–Cl114": 1.74}, "stiff_vibrations_per_cm": [2608, 2716], "bonded_neighbours_Å": {"Cl114": "B117 1.74", "B117": "H119 1.19, H120 1.19, Cl114 1.74"}, "bader_charges_e": {"Cl114": -0.72, "B117": 1.99}, "homo_lumo_gap_eV": {"r²SCAN+rVV10": 5.09, "HSE06-D3(BJ)": 6.01}}]}, "structures": {"about": "Positions in Å of the reacting groups and the atoms that hold them, with the vacuum along +z. The slab is periodic in its plane, so two bonded atoms may be printed a cell apart. The minima and saddles are r²SCAN+rVV10's.", "the path's start": "O98 1.31 11.16 13.82; O107 -4.16 8.46 14.29; Mo112 1.19 11.04 15.61; Cl113 2.66 12.76 16.15; Cl114 -0.40 9.17 15.09; Cl115 2.86 9.58 16.19; Cl116 -0.52 12.43 16.23; B117 -0.31 9.24 16.97; H118 0.53 10.23 17.16; H119 -1.33 9.66 17.42; H120 0.28 8.31 17.40", "the saddle": "O98 1.25 11.12 13.84; O107 -4.05 8.46 14.32; Mo112 1.09 11.13 15.66; Cl113 2.61 12.78 16.22; Cl114 -0.47 8.81 14.82; Cl115 2.51 9.57 16.51; Cl116 -0.59 12.61 16.15; B117 -1.67 9.29 16.04; H118 0.11 10.33 16.78; H119 -2.27 10.28 15.85; H120 -1.80 8.55 16.96", "the path's end": "O98 1.07 11.03 13.84; O107 -3.73 8.42 14.27; Mo112 0.87 11.01 15.67; Cl113 2.41 12.65 16.26; Cl114 -0.95 8.93 14.87; Cl115 2.32 9.41 16.40; Cl116 -0.86 12.42 16.19; B117 -2.81 9.03 15.45; H118 -0.02 10.15 16.78; H119 -3.11 10.18 15.55; H120 -2.95 8.28 16.36"}, "run_times": ["search for the lowest product with the learned potential PET-MAD and D3(BJ), 2 runs (118 to 120 atoms): 342 to 513 s each on 16 vCPUs (AMD EPYC).", "first guesses at the step's saddles with the learned potential PET-MAD and D3(BJ), 2 runs (118 to 120 atoms): 398 to 526 s each on 16 vCPUs (AMD EPYC).", "relaxations with a learned potential, and not DFT, 3 runs (116 to 120 atoms): 10 to 39 s each on one shared H100.", "checks of the proposed structures with the learned potential PET-MAD and D3(BJ), 3 runs (118 to 120 atoms): 42 to 2,654 s each on 8 vCPUs (AMD EPYC).", "r²SCAN+rVV10 relaxation in our DFT code, with the learned potential PET-MAD choosing the steps, 15 runs (112 to 120 atoms): 25 to 413 s each on 16 vCPUs (AMD EPYC, Intel Xeon).", "r²SCAN+rVV10 single point in our DFT code, with a search for lower electronic states, 18 runs (112 to 120 atoms): 40 to 186 s each on 16 vCPUs (AMD EPYC).", "r²SCAN+rVV10 relaxation of a molecule in our DFT code, with the learned potential PET-MAD choosing the steps, 3 runs (4 to 6 atoms): 19 to 64 s each on 8 vCPUs (AMD EPYC, Intel Xeon).", "r²SCAN+rVV10 single point of a molecule in our DFT code, with a search for lower electronic states, 3 runs (4 to 6 atoms): 20 to 55 s each on 8 vCPUs (AMD EPYC, Intel Xeon).", "search for the step's paths with the learned potential PET-MAD and D3(BJ) (120 atoms): 3,134 s on 16 vCPUs (Intel Xeon).", "searches for saddles and their ends with a learned potential, and not DFT, 3 runs (120 atoms): 11 to 249 s each on one shared H100.", "turning groups about their bonds, with no energies: 2 s on 4 vCPUs (AMD EPYC).", "r²SCAN+rVV10 search for saddles and their ends in our DFT code, with the learned potential PET-MAD choosing the steps (120 atoms): 2,555 s on 16 vCPUs (AMD EPYC).", "rev-vdW-DF2 single point of a molecule in our DFT code, with a search for lower electronic states, 2 runs (4 atoms): 22 to 23 s each on 8 vCPUs (AMD EPYC, Intel Xeon).", "RPBE single point of a molecule in our DFT code, with a search for lower electronic states, 2 runs (4 atoms): 12 to 13 s each on 8 vCPUs (AMD EPYC, Intel Xeon).", "HSE06-D3(BJ) single point of a molecule in our DFT code, with a search for lower electronic states, 2 runs (4 atoms): 18 to 23 s each on 8 vCPUs (Intel Xeon).", "rev-vdW-DF2 single point in our DFT code, with a search for lower electronic states (116 atoms): 112 s on 16 vCPUs (AMD EPYC).", "RPBE single point in our DFT code, with a search for lower electronic states (116 atoms): 74 s on 16 vCPUs (AMD EPYC).", "HSE06-D3(BJ) single point in our DFT code, with a search for lower electronic states (116 atoms): 20 s on one H200.", "rev-vdW-DF2 single points on 4 structures in our DFT code, with a search for lower electronic states (120 atoms): 355 s on 16 vCPUs (AMD EPYC).", "RPBE single points on 4 structures in our DFT code, with a search for lower electronic states (120 atoms): 337 s on 16 vCPUs (AMD EPYC).", "HSE06-D3(BJ) single points on 4 structures in our DFT code, with a search for lower electronic states (120 atoms): 58 s on one H200.", "r²SCAN+rVV10 force constants by finite differences in our DFT code, 5 runs (116 to 120 atoms): 734 to 1,658 s each on 16 vCPUs (AMD EPYC).", "r²SCAN+rVV10 force constants by finite differences in our DFT code, 2 runs (4 atoms): 107 to 109 s each on 8 vCPUs (Intel Xeon).", "single points of a molecule or a capped cluster in HSE06-D3(BJ), ωB97M-V, r²SCAN+rVV10, in a triple-zeta basis, in our DFT code, 7 runs (4 to 17 atoms): 5 to 225 s each on 8 vCPUs (Intel Xeon).", "CCSD(T) of a molecule or a capped cluster in a triple-zeta basis, with MP2 in a quadruple-zeta one, in our DFT code, 2 runs (13 atoms): 777 to 1,010 s each on 16 vCPUs (AMD EPYC, Intel Xeon).", "CCSD(T) of a molecule or a capped cluster in a triple-zeta basis, with MP2 in a quadruple-zeta one, in our DFT code, 2 runs (4 atoms): 7 s each on 8 vCPUs (AMD EPYC, Intel Xeon).", "CCSD(T) of a molecule or a capped cluster in a triple-zeta basis, with MP2 in a quadruple-zeta one, in our DFT code, 3 runs (17 atoms): 269 to 510 s each on 32 vCPUs (AMD EPYC)."]}